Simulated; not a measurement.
{"title": "First ligand exchange, on hydroxylated monoclinic ZrO₂(-111), with 2.3 terminal OH, 2.3 bridging OH and 2.3 H₂O per nm²: AlMe₂(OiPr) monomer binds at O–H and loses Me as CH₄", "sort": "first ligand exchange", "process": "Steps of this sort occur in a precursor's half-cycle of atomic layer deposition. These molecules and this surface are one of many combinations that were calculated for comparison, and need not be a working process.", "equation": "O–H* + AlMe₂(OiPr) → O–AlMe(OiPr)* + CH₄", "notation": "A star marks what is bound to the surface. Me is methyl and OiPr is isopropoxo. AlMe₂(OiPr) arrives as a monomer. Such compounds can form dimers or chains, and the energies leave out what it takes to part those.", "surface": "hydroxylated monoclinic ZrO₂(-111), with 2.3 terminal OH, 2.3 bridging OH and 2.3 H₂O per nm²", "molecules": ["AlMe₂(OiPr), isopropoxodimethylaluminium (DMAI)", "CH₄, methane"], "series": [{"series": "on several surfaces: AlMe₂(OiPr) monomer binds at X–H and loses Me as CH₄", "what_changes": "the surface", "here": "hydroxylated monoclinic ZrO₂(-111), with 2.3 terminal OH, 2.3 bridging OH and 2.3 H₂O per nm²"}, {"series": "on hydroxylated monoclinic ZrO₂(-111), with 2.3 terminal OH, 2.3 bridging OH and 2.3 H₂O per nm²: a precursor of Al binds at O–H and loses Me as CH₄", "what_changes": "the rest of the precursor", "here": "AlMe₂(OiPr) monomer"}], "method": {"slab": "The slab was cut from the bulk crystal, with 3 trilayers, of which the lowest is held. Water was partly split on it, at places that were sought with the learned potential PET-MAD and ranked in r²SCAN+rVV10. Its back has the same ending, which is held too. The cell has r²SCAN+rVV10's own lattice constants. For this record DFT relaxed all but the 54 held atoms of the slab's 144 (Zr₃₆H₂₄O₈₄), in a periodic cell of 11.97 by 12.18 Å at 114° (1.33 nm²) that is 27.5 Å high.", "dft": "Plane-wave PAW DFT in our DFT code, with a cutoff of 540 eV (around which the plane waves fade out), the Γ point alone, Gaussian smearing of 0.01 eV and a dipole correction. Each gas is one molecule in a box, at the same cutoff. Structures were converged on r²SCAN+rVV10's own forces, to 0.03 eV/Å unless a doubt says otherwise, by our optimiser, in which a learned potential only chooses the next point. Each energy is then a single point with a search for lower electronic states, magnetic ones included. The values in HSE06-D3(BJ), rev-vdW-DF2, RPBE and ωB97M-V are such single points on r²SCAN+rVV10's structures, and not those methods' own minima or saddles. RPBE has no dispersion term, so can put a state that dispersion binds, as it does a large adsorbed molecule, far too high.", "search": "Paths were searched with the potential PET-MAD (PET-MAD-S 1.6, learned from r²SCAN without spin), with D3(BJ) added. From 30 choices of reacting atoms it relaxed 224 poses with the bonds half made, tried to climb from 32 of them to saddles, and drove the bonds from 20 other starts, and found 46 paths, repeats included. The choices were of these sorts: at an OH₂ bonded to one Zr, with that group's own hydrogen; at an OH bonded to one Zr, with that group's own hydrogen; at an OH bonded to two Zr, with that group's own hydrogen; at an OH₂ bonded to one Zr, with the proton of a neighbour, an OH bonded to one Zr; at an OH bonded to two Zr, with the proton of a neighbour, an OH bonded to one Zr; at an OH bonded to one Zr, with the proton of a neighbour, an OH₂ bonded to one Zr; at an OH bonded to one Zr, with the proton of a neighbour, an OH bonded to two Zr; at an OH bonded to one Zr, with that group's own hydrogen, from a start that also touches an OH₂ bonded to one Zr; and 4 more. A second learned potential made 192 further searches for saddles and relaxed 200 poses of the adsorbed gas. The path that is given began as the second potential's proposal. 8 of the lowest paths were then tried in DFT. The record gives one that runs downhill from the gas if there is one, and otherwise the lowest, preferring those without side reactions. Each saddle has a negative curvature in DFT, and was followed down on both sides. A lower path, or another reaction altogether, may exist. Any barrier between the gas and the path's start wasn't searched for in DFT.", "zero_point_terms": "They are harmonic, from the vibrations of 20 atoms at and around the reacting bonds, with all the others held. Each is for r²SCAN+rVV10's own states, and needn't suit a method whose value is between others. None is given for a value whose free molecule isn't wholly among those atoms.", "warnings": "The optimiser's points go through the program's interface for dynamics, which can warn of a trajectory's energy whenever the search jumps to an unrelated structure. A real change of electronic state at a given structure shows against its single point, and is then listed as a doubt."}, "known_errors": ["This sort of step missed our check against measurements. Against 4 measured apparent activation energies, of silanes with silica's OH and of water with Al–CH₃, with zero-point terms added, r²SCAN+rVV10 was off by 0.27 eV on average (31% of their mean size), and too low in 2. On the same structures the error was 0.26 eV (30%) in HSE06-D3(BJ), 0.28 eV (33%) in rev-vdW-DF2, 0.48 eV (56%) in RPBE. Of 5 differences over 0.3 eV between those cases, r²SCAN+rVV10 had the right sign in 3, and was off by 0.45 eV (55%) on average. One reference was measured in supercritical CO₂, and one is our slope through two measured rates. No barrier of a metal precursor, or on a nitride, was checked. As a rough test of energies, one molecule's ligand exchanges in r²SCAN+rVV10 released this share of a whole cycle's measured heat, which includes the film's condensation: 72% for Al₂O₃.", "In 97 random steps of this kind, searched with one potential, a second search with twice the tries found a path more than 0.1 eV lower, or one with no barrier, in 16, where barriers averaged 0.9 eV. Three slower ones hadn't ended, and neither search can find a mechanism that wasn't among its routes.", "On our structures, mostly of non-metals, VASP's single points repeated 133 of r²SCAN+rVV10's barriers to 0.008 eV on average (1% of their mean size), and 159 reaction energies to 0.012 eV (1%). A finer k-mesh moved such values by under 0.01 eV on average (under 1%), and by 0.17 eV at most.", "Energies are electronic ones, extrapolated to no smearing, with no zero-point, thermal or entropy terms and no spin–orbit coupling. They hold for this slab and coverage, and the slab's size wasn't varied for this case."], "reacting_bonds": {"site_and_mechanism": "at an OH bonded to one Zr, with the proton of a neighbour, an OH bonded to two Zr", "bonds_to_form": ["H128–C146", "Al145–O132"], "bonds_to_break": ["O126–H128", "Al145–C146"]}, "outcome": "One saddle was found on the path.", "values": [{"quantity": "barrier", "definition": "The energy of the saddle less that of the adsorbed complex. The path itself starts 0.18 eV above the latter, and no barrier between those two was calculated.", "eV": {"r²SCAN+rVV10": 0.6, "HSE06-D3(BJ)": 0.61, "rev-vdW-DF2": 0.58, "RPBE": 0.69, "ωB97M-V": 0.74}, "agreement": "The slab's 4 methods with dispersion span 0.16 eV, or 27% of r²SCAN+rVV10's value.", "zero_point_term_to_add_eV": {"r²SCAN+rVV10": -0.1}}, {"quantity": "saddle's energy from the gas", "definition": "The energy of the saddle less that of the reactants apart. It's negative where the saddle lies below the gas's level.", "eV": {"r²SCAN+rVV10": -1.92, "HSE06-D3(BJ)": -1.94, "rev-vdW-DF2": -1.5, "RPBE": 0.2, "ωB97M-V": -1.84}, "agreement": "The slab's 4 methods with dispersion agree on the sign, and span 0.44 eV, or 23% of r²SCAN+rVV10's value. RPBE, without dispersion, has the opposite sign to r²SCAN+rVV10."}, {"quantity": "reverse barrier", "definition": "The energy of the saddle less that of the path's end.", "eV": {"r²SCAN+rVV10": 2.31, "HSE06-D3(BJ)": 2.36, "rev-vdW-DF2": 2.3, "RPBE": 2.47, "ωB97M-V": 2.44}, "agreement": "The slab's 4 methods with dispersion span 0.14 eV, or 6% of r²SCAN+rVV10's value.", "zero_point_term_to_add_eV": {"r²SCAN+rVV10": -0.11}}, {"quantity": "adsorption energy", "definition": "The energy of the adsorbed complex less that of the reactants apart. It's negative where the gas binds. The value includes a change of the surface's own, in which O135–H136 parted. Only places near the reacting sites were searched.", "eV": {"r²SCAN+rVV10": -2.51, "HSE06-D3(BJ)": -2.56, "rev-vdW-DF2": -2.08, "RPBE": -0.49, "ωB97M-V": -2.57}, "agreement": "The slab's 4 methods with dispersion agree on the sign, and span 0.49 eV, or 20% of r²SCAN+rVV10's value. RPBE, without dispersion, has the same sign as r²SCAN+rVV10."}, {"quantity": "reaction energy", "definition": "The energy of the products apart less that of the reactants apart. It's negative where the step releases energy. The surface after was relaxed from this path's end, and may not be in its lowest form.", "eV": {"r²SCAN+rVV10": -3.96, "HSE06-D3(BJ)": -4.02, "rev-vdW-DF2": -3.59, "RPBE": -2.45, "ωB97M-V": -4.0}, "agreement": "The slab's 4 methods with dispersion agree on the sign, and span 0.43 eV, or 11% of r²SCAN+rVV10's value. RPBE, without dispersion, has the same sign as r²SCAN+rVV10."}, {"quantity": "reaction energy to the lowest product found", "definition": "The same equation's energy, to the lowest product of a separate search over sites and conformers, which a learned potential proposed and DFT relaxed. No path to that product was calculated. This case's series take this value. Its route or site, before it relaxed: at an OH₂ bonded to one Zr, with the proton of a neighbour, an OH bonded to one Zr. In it O130 is bonded to H136, Al145 and Zr103; O135 is bonded to H141, Al145 and Zr114; H136 is bonded to O130; Al145 is bonded to O135, O157, O130 and C146. It's the lower of the two in r²SCAN+rVV10, but in RPBE the product of the plain reaction energy lies lower.", "eV": {"r²SCAN+rVV10": -4.06, "HSE06-D3(BJ)": -4.05, "rev-vdW-DF2": -3.62, "RPBE": -2.35, "ωB97M-V": -4.12}, "agreement": "The slab's 4 methods with dispersion agree on the sign, and span 0.50 eV, or 12% of r²SCAN+rVV10's value. RPBE, without dispersion, has the same sign as r²SCAN+rVV10."}, {"quantity": "reaction energy before anything leaves", "definition": "The energy of the path's end less that of the reactants apart.", "eV": {"r²SCAN+rVV10": -4.23, "HSE06-D3(BJ)": -4.3, "rev-vdW-DF2": -3.8, "RPBE": -2.27, "ωB97M-V": -4.28}, "agreement": "The slab's 4 methods with dispersion agree on the sign, and span 0.50 eV, or 12% of r²SCAN+rVV10's value. RPBE, without dispersion, has the same sign as r²SCAN+rVV10."}, {"quantity": "desorption energy of what leaves", "definition": "The energy of the products apart less that of the path's end. It includes the surface's relaxation afterwards, and no barrier to it was searched for.", "eV": {"r²SCAN+rVV10": 0.26, "HSE06-D3(BJ)": 0.28, "rev-vdW-DF2": 0.2, "RPBE": -0.18, "ωB97M-V": 0.27}, "agreement": "The slab's 4 methods with dispersion agree on the sign, and span 0.08 eV, or 31% of r²SCAN+rVV10's value. RPBE, without dispersion, has the opposite sign to r²SCAN+rVV10.", "zero_point_term_to_add_eV": {"r²SCAN+rVV10": -0.03}}], "rate_constants": {"about": "log₁₀ of rates in s⁻¹ over one saddle at one site, by harmonic transition-state theory. Each takes its method's energies, and r²SCAN+rVV10's quantum vibrations of the atoms that the zero-point terms cover, with those under 50 cm⁻¹ raised to that. The spread is that of the methods with dispersion. It isn't the whole error, since tunnelling, other paths, anharmonic motion and the other atoms' entropy are left out. None is given where a barrier is too low for the theory, or from a molecule that the method binds by under 3kT. They haven't been checked against measurements, and aren't rates of growth or etching.", "tables": [{"of": "From the adsorbed complex over the saddle. The molecule can desorb instead, so this doesn't rank gases by how readily they react.", "rates": [{"celsius": 100, "log10_per_second": {"r²SCAN+rVV10": 6.0, "HSE06-D3(BJ)": 5.8, "rev-vdW-DF2": 6.2, "RPBE": 4.7, "ωB97M-V": 4.1}, "spread_in_decades": 2.1}, {"celsius": 200, "log10_per_second": {"r²SCAN+rVV10": 7.4, "HSE06-D3(BJ)": 7.3, "rev-vdW-DF2": 7.6, "RPBE": 6.4, "ωB97M-V": 5.9}, "spread_in_decades": 1.7}, {"celsius": 300, "log10_per_second": {"r²SCAN+rVV10": 8.3, "HSE06-D3(BJ)": 8.2, "rev-vdW-DF2": 8.5, "RPBE": 7.5, "ωB97M-V": 7.1}, "spread_in_decades": 1.4}, {"celsius": 400, "log10_per_second": {"r²SCAN+rVV10": 9.0, "HSE06-D3(BJ)": 8.9, "rev-vdW-DF2": 9.1, "RPBE": 8.3, "ωB97M-V": 7.9}, "spread_in_decades": 1.2}]}, {"of": "Backwards from the path's end over the saddle. The molecule can desorb instead, so this doesn't rank gases by how readily they react.", "rates": [{"celsius": 100, "log10_per_second": {"r²SCAN+rVV10": -18.7, "HSE06-D3(BJ)": -19.3, "rev-vdW-DF2": -18.5, "RPBE": null, "ωB97M-V": -20.5}, "spread_in_decades": 2.0}, {"celsius": 200, "log10_per_second": {"r²SCAN+rVV10": -12.5, "HSE06-D3(BJ)": -13.0, "rev-vdW-DF2": -12.3, "RPBE": null, "ωB97M-V": -13.9}, "spread_in_decades": 1.6}, {"celsius": 300, "log10_per_second": {"r²SCAN+rVV10": -8.5, "HSE06-D3(BJ)": -8.9, "rev-vdW-DF2": -8.3, "RPBE": null, "ωB97M-V": -9.6}, "spread_in_decades": 1.3}, {"celsius": 400, "log10_per_second": {"r²SCAN+rVV10": -5.6, "HSE06-D3(BJ)": -5.9, "rev-vdW-DF2": null, "RPBE": null, "ωB97M-V": -6.6}}]}]}, "states": {"about": "All of these are r²SCAN+rVV10's, unless a key names another method. An atom's number is its place in the cell, and a bonded neighbour is any atom within about 1.3 times the sum of the covalent radii, which at a saddle can be a mere contact. Energies count from the surface before the step, with any arriving gas far away. An imaginary wavenumber is from DFT's curvature along a direction that the optimiser's model gave, so its size is a lower limit. Stiff vibrations are the harmonic ones above 1300 cm⁻¹, of the atoms around the reacting bonds alone. A slab's gap and edges are those of the whole thin slab at its k-points, surface states and underside included, so they aren't the material's own. Where a molecule has no bound empty level, its LUMO is a state of its box. The dipole is the whole cell's, and is positive where its positive end is on top.", "in_order": [{"state": "the surface before the step", "is": "a minimum", "lengths_Å": {"O126–H128": 0.97}, "stiff_vibrations_per_cm": [1408, 2941, 3587, 3825], "bonded_neighbours_Å": {"O126": "H128 0.97, Zr117 2.18, Zr100 2.23", "H128": "O126 0.97", "O132": "H143 0.96, Zr104 2.11"}, "bader_charges_e": {"O126": -1.31, "H128": 0.6, "O132": -1.26}, "gap_eV": {"r²SCAN+rVV10": 4.49, "HSE06-D3(BJ)": 5.59}, "band_edges_from_the_vacuum_eV": {"r²SCAN+rVV10": {"highest_filled": -6.65, "lowest_empty": -2.16}, "HSE06-D3(BJ)": {"highest_filled": -7.36, "lowest_empty": -1.77}}, "dipole_e_Å": 0.0}, {"state": "the arriving gas", "is": "a molecule of AlC₅H₁₃O", "lengths_Å": {"Al145–C146": 1.94}, "bonded_neighbours_Å": {"Al145": "O157 1.70, C146 1.94, C150 1.95", "C146": "H148 1.09, H149 1.09, H147 1.09, Al145 1.94"}, "bader_charges_e": {"Al145": 2.4, "C146": -0.76}, "homo_lumo_gap_eV": {"r²SCAN+rVV10": 5.97, "HSE06-D3(BJ)": 6.39}}, {"state": "the adsorbed complex", "is": "a minimum off the path, the lowest that was found with the gas whole, which may lie at another site", "energy_eV": -2.51, "lengths_Å": {"Al145–C146": 1.97, "Al145–O135": 1.86, "O157–Zr116": 2.3}, "bonded_neighbours_Å": {"Zr116": "O109 2.07, O92 2.11, O95 2.19, O122 2.19, O119 2.20, O124 2.22, O157 2.30", "O135": "H141 0.96, Al145 1.86, Zr114 2.29", "Al145": "O157 1.85, O135 1.86, C146 1.97, C150 1.99", "C146": "H148 1.09, H147 1.10, H149 1.10, Al145 1.97", "O157": "C155 1.45, Al145 1.85, Zr116 2.30"}, "bader_charges_e": {"Zr116": 2.71, "O135": -1.39, "Al145": 2.47, "C146": -0.7, "O157": -1.36, "sum over the atoms from the gas": 0.07}, "gap_eV": {"r²SCAN+rVV10": 3.72, "HSE06-D3(BJ)": 4.71}, "dipole_e_Å": -0.02, "other_bonds_since_the_reactants": "Zr116–O157, O130–H136 and O135–Al145 formed, and O135–H136 parted"}, {"state": "the path's start", "is": "a minimum", "energy_eV": -2.34, "lengths_Å": {"H128–C146": 2.04, "Al145–O132": 1.84, "O126–H128": 0.97, "Al145–C146": 1.99}, "other_bonds_since_the_reactants": "Zr117–O157 formed"}, {"state": "the saddle", "is": "a saddle", "energy_eV": -1.92, "lengths_Å": {"H128–C146": 1.5, "Al145–O132": 1.9, "O126–H128": 1.14, "Al145–C146": 2.19}, "angles_deg": {"O126–H128–C146": 160, "Al145–C146–H128": 56, "C146–Al145–O132": 130}, "imaginary_wavenumber_per_cm": 774, "bonded_neighbours_Å": {"O126": "H128 1.14, Al145 2.01, Zr100 2.12, Zr117 2.25", "H128": "O126 1.14, Al145 1.84", "O132": "H143 0.97, Al145 1.90, Zr104 2.27", "Al145": "O157 1.83, O132 1.90, O126 2.01, H128 1.84, C150 1.98, C146 2.19", "C146": "H148 1.09, H149 1.09, H147 1.10, Al145 2.19"}, "bader_charges_e": {"O126": -1.39, "H128": 0.49, "O132": -1.38, "Al145": 2.51, "C146": -0.61}, "gap_eV": {"r²SCAN+rVV10": 3.75, "HSE06-D3(BJ)": 4.71}, "dipole_e_Å": -0.03, "other_bonds_since_the_reactants": "Zr117–O157 formed"}, {"state": "the path's end", "is": "a minimum", "energy_eV": -4.23, "lengths_Å": {"H128–C146": 1.09, "Al145–O132": 1.84, "O126–H128": 3.6, "Al145–C146": 4.76}, "bonded_neighbours_Å": {"O126": "Al145 1.75, Zr100 2.05, Zr117 2.23", "H128": "C146 1.09", "O132": "H143 0.97, Al145 1.84, Zr104 2.34", "Al145": "O126 1.75, O157 1.80, O132 1.84, C150 1.95", "C146": "H149 1.09, H148 1.09, H128 1.09, H147 1.09"}, "bader_charges_e": {"O126": -1.49, "H128": 0.02, "O132": -1.41, "Al145": 2.52, "C146": -0.03}, "gap_eV": {"r²SCAN+rVV10": 4.48, "HSE06-D3(BJ)": 5.58}, "dipole_e_Å": 0.19, "other_bonds_since_the_reactants": "Zr117–O157 and O126–Al145 formed"}, {"state": "the surface after the step", "is": "a minimum", "lengths_Å": {"Al145–O132": 1.84}, "stiff_vibrations_per_cm": [1406, 1449, 1456, 2907, 2998, 3071, 3074, 3762], "bonded_neighbours_Å": {"O126": "Al145 1.75, Zr100 2.04, Zr117 2.23", "O132": "H143 0.97, Al145 1.84, Zr104 2.34", "Al145": "O126 1.75, O157 1.80, O132 1.84, C150 1.95"}, "bader_charges_e": {"O126": -1.48, "O132": -1.41, "Al145": 2.52}, "gap_eV": {"r²SCAN+rVV10": 4.48, "HSE06-D3(BJ)": 5.58}, "band_edges_from_the_vacuum_eV": {"r²SCAN+rVV10": {"highest_filled": -6.44, "lowest_empty": -1.96}, "HSE06-D3(BJ)": {"highest_filled": -7.15, "lowest_empty": -1.57}}, "dipole_e_Å": 0.15, "other_bonds_since_the_reactants": "Zr117–O157 and O126–Al145 formed"}, {"state": "the leaving gas", "is": "a molecule of CH₄", "lengths_Å": {"H128–C146": 1.09}, "bonded_neighbours_Å": {"H128": "C146 1.09", "C146": "H147 1.09, H149 1.09, H148 1.09, H128 1.09"}, "bader_charges_e": {"H128": -0.01, "C146": 0.02}, "homo_lumo_gap_eV": {"r²SCAN+rVV10": 9.74, "HSE06-D3(BJ)": 10.18}}]}, "structures": {"about": "Positions in Å of the reacting groups and the atoms that hold them, with the vacuum along +z. The slab is periodic in its plane, so two bonded atoms may be printed a cell apart. The minima and saddles are r²SCAN+rVV10's.", "the path's start": "Zr100 2.18 9.14 14.53; Zr104 2.66 13.12 14.85; Zr117 -0.58 11.00 15.34; O126 1.13 9.89 16.19; H128 1.54 9.97 17.06; O132 2.40 12.67 17.02; H143 3.33 12.59 17.29; Al145 1.30 11.94 18.30; C146 2.24 10.31 18.94; H147 1.58 9.48 19.23; H148 2.76 10.60 19.86; H149 3.02 9.89 18.30; C150 1.15 13.25 19.78; H151 2.18 13.53 20.05; H152 0.76 12.70 20.65; H153 0.58 14.18 19.76; C154 -2.09 12.66 18.85; C155 -1.58 11.39 18.21; C156 -1.49 10.23 19.19; O157 -0.32 11.57 17.54; H158 -3.12 12.50 19.20; H159 -2.10 13.47 18.12; H160 -1.48 12.95 19.70; H161 -2.30 11.11 17.42; H162 -1.16 9.32 18.69; H163 -0.79 10.46 19.99; H164 -2.47 10.04 19.64", "the saddle": "Zr100 2.16 9.15 14.54; Zr104 2.66 13.10 14.83; Zr117 -0.62 10.99 15.30; O126 1.27 10.15 16.19; H128 1.47 9.53 17.12; O132 2.30 12.54 17.00; H143 3.10 12.72 17.51; Al145 1.30 11.19 17.90; C146 1.91 9.18 18.51; H147 2.05 8.19 18.05; H148 1.27 9.03 19.38; H149 2.90 9.46 18.86; C150 1.59 11.97 19.70; H151 2.66 11.91 19.97; H152 1.06 11.45 20.50; H153 1.32 13.03 19.76; C154 -1.83 12.66 18.99; C155 -1.68 11.33 18.27; C156 -1.72 10.14 19.21; O157 -0.47 11.28 17.48; H158 -2.78 12.67 19.53; H159 -1.82 13.48 18.28; H160 -1.02 12.80 19.71; H161 -2.51 11.24 17.56; H162 -1.56 9.21 18.67; H163 -0.94 10.23 19.97; H164 -2.68 10.09 19.73", "the path's end": "Zr100 2.15 9.16 14.58; Zr104 2.67 13.12 14.81; Zr117 -0.61 10.98 15.29; O126 1.23 10.07 16.17; H128 3.62 7.95 17.84; O132 2.31 12.59 17.06; H143 3.18 12.65 17.48; Al145 1.41 11.07 17.59; C146 4.20 7.33 18.54; H147 4.61 6.45 18.04; H148 3.55 7.01 19.35; H149 5.02 7.93 18.93; C150 2.21 10.41 19.23; H151 3.30 10.32 19.13; H152 1.84 9.42 19.51; H153 2.03 11.07 20.09; C154 -1.34 12.63 19.35; C155 -1.45 11.43 18.44; C156 -1.51 10.12 19.21; O157 -0.36 11.39 17.51; H158 -2.17 12.64 20.06; H159 -1.34 13.55 18.78; H160 -0.41 12.58 19.93; H161 -2.36 11.54 17.83; H162 -1.49 9.26 18.52; H163 -0.65 10.03 19.88; H164 -2.42 10.06 19.81"}, "notes_on_the_results": {"doubts": ["By the adsorbed complex, O135–H136 parted too. The equation doesn't show that, and the energies include it."]}, "run_times": ["search for the step's paths with the learned potential PET-MAD and D3(BJ) (164 atoms): 7,078 s on 16 vCPUs (AMD EPYC).", "first guesses at the step's saddles with the learned potential PET-MAD and D3(BJ) (164 atoms): 750 s on 16 vCPUs (AMD EPYC).", "searches for saddles and their ends with a learned potential, and not DFT, 3 runs (164 atoms): 56 to 252 s each on one shared H100.", "turning groups about their bonds, with no energies: 3 s on 4 vCPUs (Intel Xeon).", "relaxations with a learned potential, and not DFT, 2 runs (159 to 164 atoms): 38 to 67 s each on one shared H100.", "checks of the proposed structures with the learned potential PET-MAD and D3(BJ), 2 runs (164 atoms): 89 to 849 s each on 8 vCPUs (AMD EPYC, Intel Xeon).", "r²SCAN+rVV10 relaxation in our DFT code, with the learned potential PET-MAD choosing the steps, 10 runs (144 to 164 atoms): 57 to 164 s each on 16 vCPUs (AMD EPYC, Intel Xeon).", "r²SCAN+rVV10 single point in our DFT code, with a search for lower electronic states, 13 runs (144 to 164 atoms): 113 to 320 s each on 16 vCPUs (AMD EPYC, Intel Xeon).", "r²SCAN+rVV10 relaxation of a molecule in our DFT code, with the learned potential PET-MAD choosing the steps, 3 runs (5 to 20 atoms): 15 to 50 s each on 8 vCPUs (AMD EPYC, Intel Xeon).", "r²SCAN+rVV10 single point of a molecule in our DFT code, with a search for lower electronic states, 3 runs (5 to 20 atoms): 17 to 35 s each on 8 vCPUs (AMD EPYC, AMD EPYC 9755).", "r²SCAN+rVV10 search for saddles and their ends in our DFT code, with the learned potential PET-MAD choosing the steps (164 atoms): 3,115 s on 16 vCPUs (Intel Xeon).", "search for the lowest product with the learned potential PET-MAD and D3(BJ) (164 atoms): 972 s on 16 vCPUs (AMD EPYC).", "relaxations with the learned potential PET-MAD and D3(BJ) (159 atoms): 111 s on 16 vCPUs (Intel Xeon).", "rev-vdW-DF2 single point in our DFT code, with a search for lower electronic states, 2 runs (144 to 159 atoms): 87 to 216 s each on 16 vCPUs (AMD EPYC, Intel Xeon).", "RPBE single point in our DFT code, with a search for lower electronic states, 2 runs (144 to 159 atoms): 30 to 44 s each on 16 vCPUs (AMD EPYC).", "HSE06-D3(BJ) single point in our DFT code, with a search for lower electronic states, 2 runs (144 to 159 atoms): 25 to 39 s each on one H100.", "ωB97M-V single point in our DFT code, with a search for lower electronic states, 2 runs (144 to 159 atoms): 50 to 58 s each on one H100.", "rev-vdW-DF2 single point of a molecule in our DFT code, with a search for lower electronic states, 2 runs (5 to 20 atoms): 11 to 29 s each on 8 vCPUs (AMD EPYC).", "RPBE single point of a molecule in our DFT code, with a search for lower electronic states, 2 runs (5 to 20 atoms): 7 to 18 s each on 8 vCPUs (AMD EPYC).", "HSE06-D3(BJ) single point of a molecule in our DFT code, with a search for lower electronic states (20 atoms): 15 s on one H200.", "ωB97M-V single point of a molecule in our DFT code, with a search for lower electronic states (20 atoms): 18 s on one H200.", "HSE06-D3(BJ) single point of a molecule in our DFT code, with a search for lower electronic states (5 atoms): 12 s on 8 vCPUs (AMD EPYC).", "ωB97M-V single point of a molecule in our DFT code, with a search for lower electronic states (5 atoms): 30 s on 8 vCPUs (AMD EPYC).", "rev-vdW-DF2 single points on 4 structures in our DFT code, with a search for lower electronic states (164 atoms): 230 s on 16 vCPUs (AMD EPYC).", "RPBE single points on 4 structures in our DFT code, with a search for lower electronic states (164 atoms): 190 s on 16 vCPUs (AMD EPYC).", "HSE06-D3(BJ) single points on 4 structures in our DFT code, with a search for lower electronic states (164 atoms): 93 s on one H100.", "ωB97M-V single points on 4 structures in our DFT code, with a search for lower electronic states (164 atoms): 184 s on one H100.", "r²SCAN+rVV10 force constants by finite differences in our DFT code, 5 runs (144 to 164 atoms): 806 to 1,794 s each on 16 vCPUs (AMD EPYC, Intel Xeon).", "r²SCAN+rVV10 force constants by finite differences in our DFT code, 2 runs (5 to 20 atoms): 54 to 292 s each on 8 vCPUs (AMD EPYC)."]}